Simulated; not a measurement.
{"formula": "AgInTeSe", "space_group": "Cc", "property": "band gap", "method": {"name": "HSE06, without phonons or spin–orbit coupling, but for the values that name the coupling", "program": "dft", "known_error": "In our tests on 80 compounds of Cu or Ag, HSE06 missed the measured gap by 0.35 eV on average, and was usually too narrow."}, "notes": ["The change that spin–orbit coupling makes to the gap is from HSE06 made self-consistent with it."], "values": {"band_gap_eV": 0.92, "gap_type": "direct", "valence_top_at": "Γ", "conduction_bottom_at": "Γ", "least_direct_gap_eV": 0.92, "band_gap_with_spin_orbit_eV": 0.78, "least_direct_gap_with_spin_orbit_eV": 0.78}, "structure": {"cell": {"a": 8.888, "b": 8.899, "c": 7.527, "beta": 125.23}, "sites": [["Ag", "4a", 0, 0.1396, 0], ["In", "4a", 0.0198, 0.383, 0.4984], ["Te", "4a", 0.135, 0.1214, 0.7482], ["Se", "4a", 0.1362, 0.3796, 0.2495]], "relaxed_in": "r²SCAN+rVV10", "starting_structure": "a calculated one from the Open Quantum Materials Database"}, "ground_state": {"method": "r²SCAN+rVV10", "program": "dft", "energy_above_hull_meV_per_atom": 7, "band_gap_eV": 0.44, "band_gap_with_spin_orbit_eV": 0.34, "magnetic_order": "none"}, "notes_on_the_results": {"notes": ["The coupling changes the ground state's gap, and its direct gaps on average, by so little that the bands are taken not to be inverted by it."]}, "run_times": {"this_property": ["HSE06 single point with band energies, 3 runs (8 atoms, bands at 2 k-points): from 22 s (3×3×3 k-mesh) to 42 s (75 k-points) on 16 vCPUs (AMD EPYC), summing to 98 s.", "HSE06 single point, 3 runs (8 atoms): from 32 s (3×3×3 k-mesh) to 1.8 min (75 k-points) on 16 vCPUs (AMD EPYC), summing to 3.1 min.", "HSE06+SOC single point (8 atoms, 45 k-points): 2.2 min on 16 vCPUs (AMD EPYC).", "Together these used 1.9 vCPU-hours."]}}